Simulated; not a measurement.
{"formula": "RbVCl3", "space_group": "P6_3/mmc", "property": "lattice thermal conductivity", "of": {"temperature_K": 300}, "method": {"name": "the phonons' Boltzmann equation with three-phonon, four-phonon and isotope scattering but none by spins, and wave-like tunnelling between branches, on forces from r²SCAN+U+rVV10", "program": "The DFT code, phono3py 4.13 and FourPhonon 1.3, with our own scripts for the force constants", "known_error": "In our test of r²SCAN near 300 K on 7 crystals with such strongly damped phonons, it was typically a factor of 1.4 from the measured value, and mostly too low. None of those was a metal or a magnet, or held hydrogen."}, "notes": ["The conductivity is a mean over directions, for the perfect lattice as it is at 0 K, whether or not that survives to this temperature.", "The force constants were fitted to the forces in 34 randomly displaced supercells, with Born charges found by perturbation theory with PBEsol+U, on the crystal as relaxed in that, with a U of 2.4 eV on V.", "The strongest bonds set the cubic forces' share, which says little of a loosely held atom.", "The carriers' medians are weighted by the heat that each mode carries, and that of the free path needn't be the product of the other two. These medians follow whichever modes still carry the heat, so more scattering can raise them.", "The carriers' speed along a direction is only its part that way, and the figures that name no direction are of the mean.", "Branches are counted from the lowest at each wavevector.", "The phonons' mesh has 891 wavevectors, and a listed mode's share of the heat is that of all its equivalent wavevectors together. The modes nearest Γ also stand for the longer waves that the mesh misses, so their shares, and those of the lowest frequencies, depend on the mesh. The four-phonon rates are sampled at random, so the lifetime and share of a mode that is scattered mostly that way can be far off.", "Tunnelling between branches is in the conductivity, and is left out of the shares of the heat and of the medians.", "The heat capacity and the diffusivity too are the vibrations' alone.", "Wavevectors q are in the reciprocal axes of the conventional cell.", "The remaining notes are on the crystal's structure and ground state.", "In our tests on five chlorides and bromides, the gap in r²SCAN with a U was up to 1.5 eV too narrow.", "r²SCAN+U+rVV10 can choose the wrong magnetic order, or give one to a crystal that really has none."], "caution": "Some of these results are doubtful; see the notes after them.", "structure": {"cell": {"a": 6.988, "c": 5.953}, "sites": [["Rb", "2c", "1/3", "2/3", 0.25], ["V", "2a", 0, 0, 0], ["Cl", "6h", 0.8361, 0.6722, 0.25]], "relaxed_in": "r²SCAN+U+rVV10 (U = 1 eV on V)", "starting_structure": "a measured one from the Crystallography Open Database"}, "values": {"conductivity_W_per_m_K": 1.3, "conductivity_by_axis_W_per_m_K": {"a": 0.46, "b": 0.46, "c": 2.9}, "isotopically_pure_conductivity_W_per_m_K": 1.3, "conductivity_in_100_nm_grains_W_per_m_K": 1.2, "conductivity_by_axis_within_one_100_nm_grain_W_per_m_K": {"a": 0.42, "b": 0.42, "c": 2.8}, "frequency_below_which_heat_is_carried_in_100_nm_grains_cm-1": {"50%": 128, "90%": 274}, "percent_of_heat_by_the_lowest_three_branches_in_100_nm_grains": 23, "lattice_thermal_diffusivity_mm2_per_s": 0.82, "isochoric_heat_capacity_MJ_per_m3_K": 1.55, "heat_carriers": {"median_free_path_nm": 2.5, "median_speed_km_per_s": 1.8, "median_lifetime_ps": 1.6, "percent_of_heat_capacity_that_carries_half_the_heat": 9.0}, "heat_carriers_along_the_best_direction": {"median_speed_km_per_s": 1.6, "median_lifetime_ps": 1.5, "percent_of_heat_capacity_that_carries_half_the_heat": 8.2}, "heat_carriers_along_the_worst_direction": {"median_speed_km_per_s": 1.4, "median_lifetime_ps": 2.0, "percent_of_heat_capacity_that_carries_half_the_heat": 0.69}, "frequency_below_which_heat_is_carried_cm-1": {"50%": 128, "90%": 274}, "percent_of_heat_by_frequency_cm-1": {"0 to 50": 25, "50 to 100": 14, "100 to 150": 22, "150 to 200": 11, "200 to 250": 9, "250 to 300": 15, "over 300": 3}, "percent_of_heat_by_branch": {"1": 11, "2": 7, "3": 8, "4": 1, "5": 1, "6": 1, "7 to 30": 71}, "modes_that_carry_the_most_heat": [{"branch": 3, "at": "q = (1/9, 0, 0)", "equivalent_wavevectors": 6, "frequency_cm-1": 22, "speed_km_per_s": 3.5, "lifetime_ps": 11, "percent_of_heat": 2.6}, {"branch": 1, "at": "q = (2/9, 1/9, 1/11)", "equivalent_wavevectors": 24, "frequency_cm-1": 23, "speed_km_per_s": 3.6, "lifetime_ps": 2.4, "percent_of_heat": 1.5}, {"branch": 2, "at": "q = (1/9, 0, 0)", "equivalent_wavevectors": 6, "frequency_cm-1": 13, "speed_km_per_s": 2.0, "lifetime_ps": 18, "percent_of_heat": 1.5}, {"branch": 3, "at": "q = (1/9, 0, 1/11)", "equivalent_wavevectors": 12, "frequency_cm-1": 24, "speed_km_per_s": 3.0, "lifetime_ps": 4.6, "percent_of_heat": 1.3}, {"branch": 1, "at": "q = (1/3, 1/9, 1/11)", "equivalent_wavevectors": 24, "frequency_cm-1": 24, "speed_km_per_s": 4.0, "lifetime_ps": 1.6, "percent_of_heat": 1.2}, {"branch": 1, "at": "q = (2/9, 0, 1/11)", "equivalent_wavevectors": 12, "frequency_cm-1": 21, "speed_km_per_s": 3.5, "lifetime_ps": 3.6, "percent_of_heat": 1.1}, {"branch": 14, "at": "q = (2/9, 1/9, 5/11)", "equivalent_wavevectors": 24, "frequency_cm-1": 130, "speed_km_per_s": 3.1, "lifetime_ps": 2.4, "percent_of_heat": 1.1}, {"branch": 13, "at": "q = (2/9, 1/9, 5/11)", "equivalent_wavevectors": 24, "frequency_cm-1": 113, "speed_km_per_s": 3.5, "lifetime_ps": 1.9, "percent_of_heat": 1.0}], "heat_capacity_weighted_anharmonic_linewidth_percent_of_frequency": 7.9, "that_linewidth_without_four_phonon_scattering_percent": 5.1, "cubic_forces_at_classical_thermal_displacements_percent_of_harmonic": 24, "four_phonon_percent_of_heat_carrying_phonons_scattering": 30, "tunnelling_percent_of_conductivity": 13}, "ground_state": {"method": "r²SCAN+U+rVV10", "program": "dft", "energy_above_hull_meV_per_atom": 0, "magnetic_order": "antiferromagnetic"}, "notes_on_the_results": {"notes": ["The forces are those of the antiferromagnetic state that was calculated, at 0 K. Its spins then have less symmetry than the crystal, so the fit averages the force constants over their domains, and misses the harmonic forces by 0.6%. Heat that the spins carry is left out, and so is their scattering of phonons. That scattering would lower the lattice's part, above all where the spins are disordered. In our test at 300 K, MnF₂, MnO and MnTe, and NiO and Fe₂O₃ with a U, came out at 0.7 to 1.4 times their measured conductivities, but Cr₂O₃ at 3.4 times.", "The conductivity would be 52% higher without four-phonon scattering, and 3% lower in the relaxation-time approximation.", "Our own correction for the longest sound waves, which phono3py's mesh samples poorly, gives 3% of the conductivity.", "The grains' walls are taken to scatter every phonon. The conductivity in grains includes 0.17 W/(m K) of tunnelling, which was calculated again with the walls' scattering added to the modes' widths. The values by axis within one grain include tunnelling.", "Tunnelling isn't calculated again for the mean values without four-phonon scattering and with one isotope of each element, but is held at 0.17 W/(m K).", "By the fitted force constants, the lowest optical mode at Γ is 46 cm⁻¹, moving the atoms mostly along c, with 100% of its kinetic energy on Rb; and the lowest mode of the waves that double the cell, at M, is 9 cm⁻¹, moving the atoms mostly along c, with 66% of its kinetic energy on Cl and 31% on V. Under 40 cm⁻¹ the fit can be off by tens of cm⁻¹, and can hide a weak instability. A mode can be low because its atoms are heavy, so these shares needn't show which atom is held most loosely.", "At 300 K its phonons are strongly damped. Heat then also shifts their frequencies, which is left out, and can change the value by a third or more.", "In its harmonic spectrum, by frozen waves, a mode at Γ or on the zone's boundary is too soft, beside the calculation's noise, to be sure of its frequency or that it's real."]}, "run_times": {"this_property": ["Drawing of randomly displaced supercells: 1 s on 4 vCPUs (AMD EPYC).", "r²SCAN+U+rVV10 single point, 38 runs (spin-polarised): from 12 s (60 atoms, 2 k-points) to 69 s (100 atoms, 6 k-points) on 16 vCPUs (AMD EPYC), summing to 18 min.", "PBEsol+U single point (20 atoms, 24 k-points, spin-polarised): 18 s on 4 vCPUs (AMD EPYC).", "PBEsol+U single point (20 atoms, 80 k-points, spin-polarised): 12 s on 16 vCPUs (AMD EPYC).", "PBEsol+U relaxation (20 atoms, 24 k-points, spin-polarised, 5 steps): 12 s on 16 vCPUs (AMD EPYC).", "PBEsol+U single point with band energies, 2 runs (20 atoms, 80 k-points, spin-polarised): 17 s (bands at 38 k-points) and 22 s (bands at 58 k-points) on 16 vCPUs (AMD EPYC).", "PBEsol+U DFPT permittivity and Born charges with their ground state (20 atoms, 16 k-points, 72-point k-mesh for the field's response in a reduced basis, spin-polarised): 3.4 min on 16 vCPUs (AMD EPYC).", "phono3py and FourPhonon, phonon Boltzmann transport with three-phonon scattering and randomly sampled four-phonon processes, after a fit of force constants to given forces (10 atoms, 891 three-phonon q-points): 2.0 min on 16 vCPUs (Intel Xeon).", "Together these used 6.4 vCPU-hours."]}}